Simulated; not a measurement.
{"formula": "K2CeSi3O9", "space_group": "P6_3/m", "property": "electric field gradients and quadrupole couplings", "method": {"name": "r²SCAN", "program": "dft", "known_error": "In our tests on 74 crystals, 83 quadrupole couplings of various elements lay typically 10% from the measured ones, and within 25% four times in five, though small ones can be far off."}, "notes": ["The gradients are for atoms at rest. Vzz is the tensor's principal value of largest size. A coupling is the size of eQVzz/h, for the isotope's tabulated quadrupole moment Q (Stone, IAEA, INDC(NDS)-0833, 2021). A site's number counts its element's sites in the structure's order.", "Spin–orbit coupling is left out, which can move the gradients at and beside Ce. In our tests it moved some heavy elements' by next to nothing, and Bi's in Bi₂Se₃ by over half.", "The remaining notes are on the crystal's structure and ground state.", "The gap in r²SCAN is typically 20 to 30% too narrow, by our tests."], "caution": "Some of these results are doubtful; see the notes after them.", "structure": {"cell": {"a": 7.074, "c": 10.53}, "sites": [["K", "4f", "1/3", "2/3", 0.0517], ["Ce", "2b", 0, 0, 0], ["Si", "6h", 0.3955, 0.1202, 0.25], ["O", "6h", 0.481, 0.3833, 0.25], ["O", "12i", 0.0106, 0.7435, 0.6204]], "relaxed_in": "r²SCAN", "starting_structure": "a guess, made by putting other elements into another crystal's structure, and relaxing or resizing it with learned potentials"}, "values": {"sites": {"K": {"Vzz_1e21_V_per_m2": 2.67, "asymmetry": 0.0, "Vzz_axis": "along c", "isotope": "39K", "quadrupole_coupling_size_MHz": 3.89, "highest_NQR_line_MHz": 1.95}, "Ce": {"Vzz_1e21_V_per_m2": 0.042, "asymmetry": 0.0}, "Si": {"Vzz_1e21_V_per_m2": 3.02, "asymmetry": 0.92}, "O1": {"Vzz_1e21_V_per_m2": 7.66, "asymmetry": 0.31, "isotope": "17O", "quadrupole_coupling_size_MHz": 4.74, "highest_NQR_line_MHz": 1.4}, "O2": {"Vzz_1e21_V_per_m2": 4.18, "asymmetry": 0.19, "isotope": "17O", "quadrupole_coupling_size_MHz": 2.59, "highest_NQR_line_MHz": 0.77}}}, "ground_state": {"method": "r²SCAN", "program": "dft", "energy_above_hull_meV_per_atom": 0, "magnetic_order": "none"}, "notes_on_the_results": {"notes": ["Where the asymmetry is near 1, Vzz's sign and axis say little."]}, "run_times": {"this_property": ["r²SCAN single point with electric field gradients (30 atoms, 108 k-points): 8 s on 16 vCPUs (AMD EPYC)."]}}